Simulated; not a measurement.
{"material": "amorphous Si₅₃La₃₁Al₁₆ oxide", "family": "silicate glasses and oxynitrides", "design": {"base": "Si", "second": "La", "second_percent": 31, "third": "Al", "third_percent": 16, "fourth": null, "fourth_percent": 0, "nitrogen": 0}, "nominal_atomic_percent": {"Al": 5.79, "La": 11.21, "O": 63.83, "Si": 19.17}, "method": "One cell of this glass, which learned potentials quenched from the melt and DFT then relaxed. One cell's values scatter about the glass's. Springs kept the hot anions from pairing. So fast a quench leaves more disorder than a real glass has, and the composition may really crystallise or unmix. VASP then calculated the cells in r²SCAN+rVV10 at one k-point, without spin. A cell counts as relaxed if no force is over 0.15 eV/Å. A learned potential proposes how the ions follow a strain or a field, and directions in which it slides are pinned. That can leave one cell's modulus a fifth too high. The moduli are Voigt's averages, an upper bound. Neighbours are counted within 1.32 times the cation's usual distance to its three nearest anions, and their means are over the cations. The mean bond length averages each kind of bond's median. The formation energy is from the elements' crystals and molecules, whose runs had their own cutoff and k-meshes, with no correction. The electrons' responses are plain r²SCAN's. The spectrum is of independent electrons on a finer mesh, with the empty bands raised by HSE06's shift. Tauc's line is fitted where α is 30,000 to 200,000 per cm, and no gap is given where it ends well below the cells' lowest transitions. The index is at 633 nm, from ε∞ in a finite field, with that spectrum's dispersion.", "check_against_measurements": {"summary": "Against measurements on dense films and bulk glasses of oxides and oxynitrides, this method's mean error, and its root-mean-square error in a change, were: density 1% low and 5% (45 cases); Young's modulus 18% low and 21% (29 cases); index 1% high and 3% (34 cases); dielectric constant κ 3% low and 37% (76 cases); Tauc gap 13% low and 23% (31 cases, and 1 with no value). Over amorphous materials of all sorts, they were 1% high and 2% for 50 bond lengths, and 1% high and 13% for 53 coordination numbers. No formation energy or thermal conductivity was compared.", "properties": {"density": {"bar": "met", "least_change_taken_as_resolved": "12%"}, "Young's modulus": {"bar": "missed, with an error in a change of 21% (23% among films), against a bar of 11% and 64% for predicting no change", "least_change_taken_as_resolved": "26%"}, "refractive index": {"bar": "missed, with an error in a change of 4.1% among films, against a bar of 3.5% and 19% for predicting no change", "least_change_taken_as_resolved": "7%"}, "dielectric constant κ": {"bar": "missed, with an error in a change of 37% (45% among films), against a bar of 15% and 90% for predicting no change", "least_change_taken_as_resolved": "57%"}, "Tauc gap": {"bar": "missed, with an error in a change of 23%, against a bar of 9% and 39% for predicting no change", "least_change_taken_as_resolved": "26%"}, "mean bond length": {"bar": "missed, with an error in a change of 2.7% among films, against a bar of 2% and 22% for predicting no change", "least_change_taken_as_resolved": "4%"}, "mean coordination number": {"bar": "missed, with an error in a change of 13% (15% among films), against a bar of 10% and 69% for predicting no change", "least_change_taken_as_resolved": "17%"}}}, "known_limit": "In the comparison with measurements, five of nine films with much La or Zr had a calculated κ of 1.6 to 1.8 times the measured one, though two of LaLuO₃ had a third too little. So a rise in κ that comes from adding either may not be real.", "atoms_in_the_cell": {"Al": 6, "La": 12, "O": 65, "Si": 19}, "density_g_per_cm3": 4.011, "youngs_modulus_gpa": 80.34, "mean_coordination": 5.243, "mean_bond_length_angstrom": 2.086, "formation_energy_ev_per_atom": -3.302, "static_dielectric_constant": 10.396, "refractive_index": 1.729, "tauc_gap_ev": 6.496, "bulk_modulus_gpa": 74.21, "shear_modulus_gpa": 30.442, "electronic_dielectric_constant": 2.942, "hse06_gap_between_levels_at_gamma_ev": 5.784, "failures": [], "structure_from_the_learned_potential": {"cubic_cell_side_angstrom": 11.257, "positions_angstrom": {"Al": [[7.692, 7.187, 9.732], [5.748, 8.689, 8.3], [3.472, 10.487, 10.185], [3.411, 6.814, 6.648], [6.802, 10.677, 5.474], [3.597, 9.823, 7.292]], "La": [[8.108, 3.265, 9.43], [0.599, 2.681, 4.668], [9.248, 9.823, 8.622], [5.89, 6.697, 4.405], [4.551, 2.61, 10.233], [9.525, 7.972, 4.784], [7.842, 3.262, 2.087], [2.066, 6.928, 3.471], [5.03, 3.255, 6.56], [10.112, 8.131, 0.688], [1.08, 10.777, 2.842], [10.904, 6.154, 8.269]], "O": [[4.032, 5.233, 10.273], [6.425, 5.443, 2.333], [1.812, 0.621, 4.881], [3.523, 10.497, 3.657], [8.903, 5.476, 1.802], [8.154, 0.885, 8.453], [3.708, 6.291, 5.028], [6.95, 0.341, 0.225], [4.428, 9.826, 8.869], [0.047, 3.077, 0.687], [5.728, 6.952, 9.125], [4.309, 8.037, 3.049], [6.447, 3.006, 3.882], [0.284, 0.355, 0.881], [2.998, 9.222, 11.231], [0.789, 4.277, 7.507], [7.826, 7.572, 2.91], [4.394, 1.545, 4.473], [7.538, 6.967, 0.25], [8.418, 10.474, 4.78], [5.409, 1.589, 1.95], [9.153, 10.14, 11.233], [2.689, 3.231, 5.984], [4.031, 5.552, 7.639], [1.923, 2.086, 2.686], [5.849, 4.197, 8.827], [5.853, 9.61, 4.483], [4.062, 11.118, 6.259], [11.242, 5.524, 1.154], [9.449, 5.845, 6.284], [0.754, 7.834, 10.55], [10.462, 0.815, 3.925], [8.065, 5.866, 8.456], [1.684, 7.116, 6.851], [6.917, 3.236, 11.22], [11.189, 10.827, 8.581], [1.342, 4.983, 10.33], [5.639, 1.548, 8.4], [4.408, 0.339, 11.201], [9.475, 7.65, 9.752], [2.665, 6.664, 0.755], [1.641, 4.597, 3.231], [7.213, 8.81, 9.235], [1.911, 9.664, 7.111], [10.033, 4.571, 10.115], [9.297, 1.551, 0.104], [1.186, 1.699, 7.458], [1.198, 8.528, 1.76], [0.898, 8.644, 4.812], [7.488, 7.506, 6.216], [8.437, 0.384, 2.278], [10.075, 9.671, 2.95], [10.776, 6.514, 3.441], [10.692, 8.421, 6.973], [4.079, 3.649, 3.0], [0.221, 1.8, 9.821], [10.14, 3.805, 3.218], [5.501, 10.163, 1.938], [6.753, 5.029, 6.187], [4.46, 8.256, 6.962], [6.726, 1.117, 6.08], [2.845, 3.951, 0.85], [6.621, 10.25, 7.247], [3.198, 3.105, 8.503], [2.396, 0.334, 9.406]], "Si": [[0.978, 8.565, 6.442], [8.514, 0.174, 0.631], [5.08, 2.433, 3.32], [1.919, 8.125, 0.344], [3.371, 0.349, 4.908], [1.956, 3.173, 7.453], [4.964, 5.552, 8.943], [5.567, 0.223, 1.049], [6.767, 0.648, 7.664], [2.704, 5.284, 11.178], [0.958, 0.752, 8.773], [7.908, 6.013, 6.804], [4.8, 9.531, 3.261], [2.547, 3.53, 2.433], [9.33, 10.999, 3.526], [7.541, 6.449, 1.775], [10.379, 5.241, 2.556], [10.995, 1.595, 0.083], [11.248, 4.483, 11.143]]}}, "structure_relaxed_by_dft": {"cubic_cell_side_angstrom": 11.21, "positions_angstrom": {"Al": [[7.667, 7.158, 9.68], [5.722, 8.662, 8.294], [3.453, 10.463, 10.167], [3.393, 6.796, 6.633], [6.758, 10.617, 5.46], [3.583, 9.807, 7.295]], "La": [[8.08, 3.251, 9.378], [0.572, 2.654, 4.692], [9.203, 9.798, 8.559], [5.857, 6.639, 4.372], [4.56, 2.623, 10.239], [9.482, 7.941, 4.756], [7.802, 3.231, 2.117], [2.048, 6.885, 3.464], [5.029, 3.214, 6.527], [10.059, 8.078, 0.683], [1.07, 10.732, 2.827], [10.872, 6.164, 8.233]], "O": [[4.041, 5.218, 10.249], [6.38, 5.408, 2.308], [1.789, 0.607, 4.881], [3.5, 10.441, 3.642], [8.867, 5.426, 1.801], [8.164, 0.911, 8.389], [3.687, 6.26, 5.016], [6.906, 0.33, 0.184], [4.424, 9.809, 8.863], [0.045, 3.077, 0.696], [5.727, 6.923, 9.084], [4.278, 7.982, 3.016], [6.393, 3.041, 3.925], [0.301, 0.346, 0.848], [3.007, 9.17, 11.188], [0.784, 4.274, 7.432], [7.806, 7.524, 2.898], [4.366, 1.537, 4.452], [7.526, 6.926, 0.235], [8.372, 10.425, 4.764], [5.443, 1.585, 1.972], [9.116, 10.094, 11.175], [2.714, 3.212, 5.967], [4.003, 5.53, 7.619], [1.92, 2.027, 2.671], [5.841, 4.174, 8.782], [5.821, 9.543, 4.472], [4.064, 11.081, 6.244], [11.197, 5.515, 1.146], [9.426, 5.816, 6.234], [0.767, 7.779, 10.478], [10.398, 0.812, 3.912], [8.041, 5.839, 8.406], [1.667, 7.113, 6.821], [6.889, 3.218, 11.19], [11.138, 10.794, 8.557], [1.338, 4.966, 10.263], [5.646, 1.555, 8.389], [4.35, 0.365, 11.207], [9.444, 7.62, 9.69], [2.653, 6.615, 0.775], [1.594, 4.554, 3.192], [7.186, 8.791, 9.222], [1.9, 9.664, 7.085], [9.981, 4.566, 10.062], [9.256, 1.552, 0.097], [1.173, 1.708, 7.41], [1.183, 8.486, 1.749], [0.9, 8.635, 4.77], [7.446, 7.465, 6.169], [8.368, 0.384, 2.258], [10.017, 9.625, 2.91], [10.729, 6.476, 3.44], [10.633, 8.427, 6.926], [4.046, 3.638, 2.963], [0.222, 1.828, 9.768], [10.087, 3.765, 3.224], [5.495, 10.108, 1.929], [6.739, 4.979, 6.145], [4.433, 8.235, 6.962], [6.703, 1.116, 6.048], [2.816, 3.891, 0.819], [6.603, 10.213, 7.236], [3.166, 3.105, 8.517], [2.39, 0.344, 9.365]], "Si": [[0.972, 8.567, 6.402], [8.468, 0.176, 0.607], [5.053, 2.442, 3.321], [1.918, 8.076, 0.339], [3.35, 0.341, 4.895], [1.963, 3.179, 7.432], [4.954, 5.525, 8.906], [5.551, 0.225, 1.056], [6.758, 0.658, 7.636], [2.696, 5.247, 11.128], [0.958, 0.767, 8.731], [7.885, 5.974, 6.757], [4.777, 9.472, 3.242], [2.51, 3.483, 2.407], [9.272, 10.948, 3.502], [7.509, 6.406, 1.755], [10.347, 5.198, 2.552], [10.952, 1.598, 0.076], [11.2, 4.474, 11.086]]}}, "run_times": ["melt and quench on the learned potential PET-MAD-S 1.6 (with VASP's single points, to correct its pressure), 6 runs (97 to 102 atoms): 3,463 to 6,488 s each on 4 vCPUs (AMD EPYC, Intel Xeon).", "r²SCAN+rVV10 relaxation in VASP, 6 runs (97 to 102 atoms): 310 to 800 s each on 16 vCPUs (AMD EPYC, Intel Xeon).", "r²SCAN response to a field in VASP, 4 runs (97 to 102 atoms): 1,898 to 2,755 s each on 16 vCPUs (AMD EPYC).", "r²SCAN+rVV10 force constants in VASP, 4 runs (97 to 102 atoms): 748 to 3,072 s each on 16 vCPUs (AMD EPYC).", "r²SCAN+rVV10 elastic constants in VASP, 6 runs (97 to 102 atoms): 882 to 1,402 s each on 16 vCPUs (AMD EPYC, Intel Xeon).", "HSE06 levels in VASP, 4 runs (97 to 102 atoms): 258 to 452 s each on 16 vCPUs (AMD EPYC).", "r²SCAN optical spectrum in VASP, 4 runs (97 to 102 atoms): 497 to 1,113 s each on 16 vCPUs (AMD EPYC, Intel Xeon).", "a step, with no result: 6,553 s on 16 vCPUs (AMD EPYC)."]}